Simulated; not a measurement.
{"formula": "CaGe4O9", "space_group": "C2", "property": "point defect", "of": {"defect": "Ge vacancy", "site": ["Ge", "4c", 0.2249, 0.286, 0.3173]}, "method": {"name": "r²SCAN supercell at one k-point, searched from several starting structures in PBEsol, corrected for its size, and set against HSE06's band edges", "program": "VASP 6.6.1, with our DFT code for the band edges and the permittivity, and pydefect 0.10.1 for the correction", "known_error": "This sort of defect wasn't checked systematically, but donors' levels deeper than 0.1 eV were 0.4 eV from measured ones on average, and anion vacancies' 0.6 eV; formation energies were 0.5 eV off for Schottky and Frenkel pairs, nearly all in halides, and a like calculation of neutral oxygen vacancies was 0.8 eV off."}, "notes": ["At a charge of −2 or above, the vacancy's holes can bond the anions around it in many ways. So further starting structures brought those anions together, or moved one towards the empty site. The most promising new structures, if any, were also relaxed in r²SCAN, and count where it finds them clearly lower. A still lower one isn't ruled out.", "The remaining notes are on the crystal's structure and ground state.", "The gap in r²SCAN is typically 20 to 30% too narrow, by our tests."], "caution": "Some of these results are doubtful; see the notes after them.", "structure": {"cell": {"a": 7.208, "b": 11.119, "c": 4.715, "beta": 116.13}, "sites": [["Ca", "2a", 0, 0, 0], ["Ge", "2a", 0, 0.6865, 0], ["Ge", "2b", 0, 0.5105, 0.5], ["Ge", "4c", 0.2249, 0.286, 0.3173], ["O", "2a", 0, 0.2295, 0], ["O", "4c", 0.1051, 0.8168, 0.8467], ["O", "4c", 0.1441, 0.5718, 0.8755], ["O", "4c", 0.2017, 0.4211, 0.4918], ["O", "4c", 0.2218, 0.6731, 0.4023]], "relaxed_in": "r²SCAN", "starting_structure": "a calculated one from the Open Quantum Materials Database"}, "values": {"host_band_gap_eV": 5.17, "stable_charges": [4, 3, 2, 0, -1, -2, -3, -4], "further_charges_may_be_stable": true, "transition_levels": [{"charges": "+4/+3", "above_valence_band_eV": 0.72, "below_conduction_band_eV": 4.45}, {"charges": "+3/+2", "above_valence_band_eV": 1.46, "below_conduction_band_eV": 3.71}, {"charges": "+2/0", "above_valence_band_eV": 2.16, "below_conduction_band_eV": 3.01}, {"charges": "0/-1", "above_valence_band_eV": 2.84, "below_conduction_band_eV": 2.33}, {"charges": "-1/-2", "above_valence_band_eV": 3.0, "below_conduction_band_eV": 2.17}, {"charges": "-2/-3", "above_valence_band_eV": 3.12, "below_conduction_band_eV": 2.05}, {"charges": "-3/-4", "above_valence_band_eV": 3.2, "below_conduction_band_eV": 1.97}], "formation_energy_with_fermi_level_at_valence_band_top_eV": {"+4": null, "+3": 0.24, "+2": null, "+1": 3.99, "0": 6.03, "-1": 8.86, "-2": 11.86, "-3": 14.98, "-4": 18.18}, "formation_energy_with_fermi_level_in_mid_gap_eV": 6.03, "growth_for_these_energies": {"favours_the_defect": "most", "chemical_potentials_from_elements_at_0_K_eV": {"Ge": -3.25}, "in_equilibrium_with": ["the phases into which the crystal would decompose, in its place", "O₂ gas at 1000 K and 1 bar", "solid GeO₂ from the Materials Project"]}, "opposite_growth": {"chemical_potentials_from_elements_at_0_K_eV": {"Ge": 0.0}, "in_equilibrium_with": ["the phases into which the crystal would decompose, in its place", "elemental Ge"], "adds_to_formation_energy_eV": 3.25}, "unpaired_electrons": {"+4": 0, "+3": 1, "+2": 0, "0": 0, "-1": 1, "-2": 0, "-3": 1, "-4": 0}, "capture_of_a_carrier": {"charge_before": -1, "captures": "hole", "zero_phonon_line_eV": 2.84, "relaxation_energy_eV": 1.84, "mean_phonon_energy_meV": 39, "huang_rhys_factor": 47.5, "classical_barrier_to_nonradiative_capture_eV": 0.14, "emission_peak_if_radiative_eV": 1.0, "emission_width_at_300_K_eV": 0.79}}, "ground_state": {"method": "r²SCAN", "program": "our DFT code", "energy_above_hull_meV_per_atom": 27, "magnetic_order": "none"}, "notes_on_the_results": {"notes": ["Charges from +4 to −4 were calculated, in a supercell of 70 atoms whose images lie 10.1 Å apart. There, at one mean-value k-point, away from Γ, VASP relaxed 78 defect structures with PBEsol, and then, with r²SCAN, the best at each charge that the defect held. A relaxation stops, often at its first step in the second functional, once it is predicted to gain under 4 meV more in the first or 8 meV in the second, and that gain is counted. One that runs out of steps may have up to 50 meV left. The size correction (after Kumagai and Oba) uses a static permittivity of 11.2 to 12.0 by axis. Of three sites it is on the one that is lowest at a charge of −4, by 0.09 and 0.38 eV in PBEsol. Its other charges were started only there, and on another site its levels may differ.", "Aligned by the mean electrostatic potential, HSE06's valence-band top lies 0.84 eV below r²SCAN's, and its conduction-band bottom 0.33 eV above r²SCAN's, whose gap is 4.00 eV with the supercell's settings. Unless it is said below, a deep level stays put while those edges move, so its depth changes by that edge's shift.", "The level (+2/0) takes more than one electron at once (negative U), and there the charge +1 lies 0.13 eV higher.", "At a charge of −4, its 4 nearest O (at first 1.74 to 1.77 Å away) move about 0.15 Å outwards. At a charge of −3, with one unpaired electron and 76% of the atoms' spin on one O, its 4 nearest O (at first 1.74 to 1.77 Å away) move about 0.1 Å outwards. At a charge of −2, one O atom nearby moves 1.1 Å, and then has 1 O at 1.48 Å, while one other O atom moves 0.6 Å. At a charge of −1, with one unpaired electron and 66% of the atoms' spin on one O, one O atom nearby moves 1.7 Å, and then has 1 O at 1.36 Å. At a charge of 0, one O atom nearby moves 2.0 Å, into the empty site, and then has 2 O at 1.41 to 1.52 Å.", "These energies put the crystal 27 meV per atom above its competing phases of other formulas, which is within the functional's error, so it is taken as level with them, which narrows the chemical potentials' range or fixes them.", "At a charge of −1 the defect can capture a hole from the valence-band top, which frees 2.84 eV. The atoms then move, and give 1.84 eV to phonons, so the emission peaks at 1.00 eV. Of that relaxation, 0.40 eV is the correction for the cell's size, mostly for the ions' polarisation beyond it. The motion and its forces are only those within the cell. By the forces that set off that motion, the phonons' mean energy is 39 meV, and so the Huang–Rhys factor is 47. That makes the band 0.63 eV wide at half its height in the cold, and 0.79 eV at 300 K. The two states' parabolas cross 0.14 eV up, which is the classical barrier to capture without light. Any error in HSE06's gap passes into these energies. Stiff modes rule the phonons' mean energy, so the Huang–Rhys factor is a lower bound. The hole is taken from its band's edge, though by this method it first traps itself in this crystal, by 1.00 eV, which would lower the zero-phonon line by as much. In our tests in GaN, this method's emission peaks were 0.15 to 0.9 eV too low.", "Where this defect's charge is +4, +3 or +2, an atom has left its site, or a carrier lies some way off, so the defect has no clear centre. The size correction's point charge is then put at whichever of several places, among the defect's parts, makes the correction largest. One point charge describes so extended a defect only roughly, so those energies and their levels are less sure.", "With the Fermi level at the conduction-band bottom, Ca on Ge's site and a distant vacancy of Ca together cost 0.6 eV less, so there this vacancy may turn into such a pair.", "O₂ is taken as no richer than at 1000 K and 1 bar, and all else is at 0 K. With the Fermi level near enough to the valence-band top, or less than 0.62 eV below the conduction-band bottom, its energy may be below zero, and if so it would form until it had pushed the Fermi level back.", "The size correction reaches 3.4 eV, so the energy at a charge of −3 and −4 is less sure. The level (+4/+3) lies inside r²SCAN's own valence band, and would leave the gap if it moved with that edge to HSE06's. By this method, the last hole at a charge of +4 is bound hardly more deeply, if at all, than one that traps itself in the perfect crystal, which gains 1.00 eV with its self-interaction avoided. So it may belong or pass to the host, and that charge may not be stable. The charges −1, −2 and −3 are stable by 0.08 eV at most, which is within this method's error, so they may not all be stable. Its structure at a charge of +4, +3 and +2 isn't described here, and may differ by bonds that are broken or made. Only the nearest neighbours are listed, so longer bonds may be left out. HSE06 often makes so wide a gap too narrow, by a few tenths of an eV or, in the widest, by over 2 eV, so levels may lie further from one edge or both than is given, and one just inside the true gap may be missed. The edges' error also passes into the formation energies of charged states, and of those with a shallow or localised carrier.", "At one or more charges, the potentials at the distant atoms, on which the correction for the supercell's size is aligned, disagree among themselves. So that correction is unusually uncertain there, and the values that it's likeliest to spoil aren't given."]}, "run_times": {"this_property": ["Our DFT code, r²SCAN single point (14 atoms, 60 k-points): 13 s on 4 vCPUs (AMD EPYC).", "Our DFT code, HSE06 single point with band energies (14 atoms, 36 k-points, bands at 3 k-points): 48 s on 16 vCPUs (AMD EPYC).", "Our DFT code, r²SCAN single point with band energies (14 atoms, 105 k-points, bands at 4 k-points): 20 s on 4 vCPUs (AMD EPYC).", "Our DFT code, r²SCAN DFPT Γ-point phonons, permittivity and Born charges with their ground state (14 atoms, 60 k-points, further k-points of its own for the field's response): 36 s on 16 vCPUs (AMD EPYC).", "pydefect, finite-size charge corrections, 73 runs: 2 to 4 s each on 4 vCPUs, summing to 3.3 min.", "Its runs, timed or not, include those on the perfect crystal, and any on an element, but not those behind its hull of competing phases."]}}